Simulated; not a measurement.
{"formula": "UPt2Ge2", "space_group": "P4/nmm", "property": "magnetic ground state among collinear orders", "method": {"name": "r²SCAN", "program": "dft", "known_error": "On compounds of Ce, Yb and the actinides in our tests, it told rightly whether a magnet has a net moment or is an antiferromagnet in 29 of 41, and gave moments to 30 of 43 that have no magnetic order."}, "notes": ["The moments are spins alone, and a site's is that within a sphere whose radius is about 0.4 of its atom's shortest bond.", "The values with spin–orbit coupling rest on a further run, with no atom moved and the spins started along c. All the others leave it out.", "A partly filled 5f shell has several states in r²SCAN, and a calculation can end in one that is up to 0.1 eV per atom above the lowest, with another gap and another ranking of the magnetic orders. In our tests, r²SCAN's volumes for metals with moments on uranium ran from 4% too small to 7% too large.", "The moments on uranium are the spins alone, without the orbital moment, which opposes the spin and is usually as large or larger. The real moments on uranium, and their order, may be quite different, and in many such metals they vanish.", "The fillings of the 5f orbitals in these states weren't compared, so some of the difference between them may not be a coupling of the spins.", "DFT can miss strong correlation in the 5f bands of uranium, so the real states at the Fermi level may be quite different.", "r²SCAN can give a metal moments that are too large, or that the real one lacks, and can choose the wrong order."], "caution": "Some of these results are doubtful; see the notes after them.", "values": {"magnetic_order": "antiferromagnetic", "kind_of_order_is_decided_in_this_method": true, "net_moment_μB_per_formula_unit": 0.0, "site_moments_μB": {"U": [2.57, -2.57]}, "with_spin_orbit": {"sizes_of_spin_moments_μB": {"U": 2.39}}, "without_it_on_the_same_k_points": {"sizes_of_spin_moments_μB": {"U": 2.57}}, "list_of_orders": [{"order": "the ground state's order (spins opposed in all of the U–U pairs at 4.39 Å, half at 5.77 Å and half at 5.79 Å)", "energy_meV_per_magnetic_atom": -65}, {"order": "spins opposed in none of the U–U pairs at 4.39 Å, all at 5.77 Å and all at 5.79 Å", "energy_meV_per_magnetic_atom": -57}, {"order": "spins opposed in none of the U–U pairs at 4.39 Å, none at 5.77 Å and all at 5.79 Å", "energy_meV_per_magnetic_atom": -30}, {"order": "spins opposed in none of the U–U pairs at 4.39 Å, all at 5.77 Å and none at 5.79 Å", "energy_meV_per_magnetic_atom": -8.3}, {"order": "parallel spins", "energy_meV_per_magnetic_atom": 0}]}, "structure": {"origin_choice": 2, "cell": {"a": 4.388, "c": 9.754}, "sites": [["U", "2c", 0.25, 0.25, 0.2507], ["Pt", "2a", 0.75, 0.25, 0], ["Pt", "2c", 0.25, 0.25, 0.6202], ["Ge", "2b", 0.75, 0.25, 0.5], ["Ge", "2c", 0.25, 0.25, 0.8694]], "relaxed_in": "r²SCAN", "starting_structure": "a calculated one from the Materials Project"}, "ground_state": {"method": "r²SCAN", "program": "dft", "energy_above_hull_meV_per_atom": 12}, "notes_on_the_results": {"notes": ["By their coarse meshes of k-points, the list's energies can be several meV off.", "The crystal lies 12 meV per atom above another structure of this formula, one from our own calculations in space group P2_1/c.", "Spins are opposed in all of the U–U pairs at 4.39 Å and in half at 5.77 Å. The spins form alternating (110) layers, 3.1 Å apart.", "This is the lowest state found from 13 collinear starts. The list's distances and energies, per U, are from rougher runs with fewer k-points, on one structure close to the final one. With the two compared states relaxed and with the full k-points, this state lies 67 meV per U below parallel spins. The list leaves out further states, from +39 up.", "In its magnetic order, a distortion strains the crystal by up to 0.5%, which is averaged out in the structure that is given."]}}